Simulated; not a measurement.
{"formula": "Sr2ZnGa4Al3", "space_group": "P-4m2", "property": "optical response and colour of a metal", "method": {"name": "r²SCAN", "program": "dft", "known_error": "In our tests on 21 metals, its reflectance near 633 nm missed the measured one by 4 percentage points in the median, but by 19 to 28 in copper, TiN and AuAl₂, and in an earlier test by 38 in VN."}, "notes": ["The spectrum is that of independent particles, without local fields or spin–orbit coupling. The free electrons' damping isn't calculated, but taken as 0.1 eV. The transitions between bands are smeared by 0.1 eV, and their lifetimes, which would smooth peaks and dips, are left out.", "A reflectance is a flat surface's at normal incidence, and the colour is that of its mirror reflection in daylight. They and ε are means over polarisations. The film is free-standing and has that mean ε, and the sunlight is AM1.5G. The sphere is far smaller than the wavelength, and a value for a range is a mean over photon energy.", "The lowest plasmon is taken as the first energy at which ε₁ rises through zero with an ε₂ under 2, or under 5 if that zero is sharp. The strongest peak of energy loss can lie far higher. Over 8 eV ε₁ often grazes zero, so the plasmon can be many eV wide, and another zero could have counted. Its energy hasn't been tested against measurement."], "structure": {"cell": {"a": 4.371, "c": 10.963}, "sites": [["Sr", "2g", 0, 0.5, 0.25], ["Zn", "1a", 0, 0, 0], ["Ga", "1c", 0.5, 0.5, 0.5], ["Ga", "1d", 0, 0, 0.5], ["Ga", "2g", 0, 0.5, 0.8663], ["Al", "1b", 0.5, 0.5, 0], ["Al", "2g", 0, 0.5, 0.6331]], "relaxed_in": "r²SCAN", "starting_structure": "a calculated one from the Alexandria database"}, "values": {"unscreened_plasma_energy_of_free_electrons_eV": 4.51, "least_unscreened_plasma_energy_over_polarisations_eV": 2.35, "polarisation_of_plasmon_and_onset": "across c", "lowest_plasmon_eV": 12.89, "interband_onset_eV": null, "reflectance_percent": {"450 nm": 60, "550 nm": 58, "633 nm": 54, "650 nm": 53}, "permittivity_at_633_nm": {"ε1": 8.1, "ε2": 26}, "interband_ε2": {"0.5 eV": 37, "0.75 eV": 25, "1 eV": 19, "1.25 eV": 18, "1.5 eV": 20, "2 eV": 26, "3 eV": 22, "5 eV": 4.7}, "colour_CIELAB": {"L*": 80, "a*": -1, "b*": -3, "C*": 3}, "sunlight_absorbed_by_an_opaque_piece_percent": 41, "daylight_through_a_10_nm_film_percent": 16, "width_of_hyperbolic_range_eV": 0.15, "absorption_of_a_small_sphere_in_water_um2_per_um3": {"400 to 700 nm": 10, "700 to 1350 nm": 5.5}, "mean_interband_ε2_from_800_to_2500_nm": 22}, "ground_state": {"method": "r²SCAN", "program": "dft", "energy_above_hull_meV_per_atom": 31, "magnetic_order": "none"}, "notes_on_the_results": {"notes": ["The free electrons' plasma energy is 4.51 eV (5.3 across c and 2.3 along c). The plasmon is given for light polarised across c, where the crystal conducts best. That polarisation's ε₁ first rises through zero at 1.44 eV, but with an ε₂ of 14 that is too damped to count as a plasmon. The lowest zero that is sharp, or has little loss, is the plasmon at 12.89 eV.", "Up to 8 eV, the mean ε₂ of the transitions between bands has a local peak of 29 at 2.2 eV. For light polarised across c, the ε₂ of the transitions between bands is already over 1 at 0.3 eV, the lowest energy that is looked at, so no onset is given. A clear window, in which it stays under 1 just above the plasmon, is looked for only where the plasmon lies under 5 eV.", "At 633 nm, depending on the polarisation, it reflects 52% across c and 58% along c, a contrast of 6 points.", "Between 0.5 and 5 eV, a small sphere of it in water absorbs with its most prominent peak at 1.41 eV, where its cross-section for each volume is 8.1 μm² per μm³ and ε is −1.8 + 14i for the polarisation that absorbs most. By 5 eV that cross-section has risen further, to 88. The sphere's plasmon needs ε₁ near −3.5 and a small ε₂.", "From 0.82 eV to 0.97 eV the crystal is hyperbolic: ε₁ is negative for one polarisation and positive for another, and in both larger in size than ε₂. The loss matters least at 0.83 eV, where ε is −35 + 33i across c and 15 + 14i along c. Its lower end is set by the positive ε₁, and just beyond it ε is 14 + 14i along c. Its upper end is set by the negative ε₁, and just beyond it ε is −24 + 24i across c."]}, "run_times": {"this_property": ["r²SCAN single point with independent-particle optics (10 atoms, 294 k-points, 147-point k-mesh for the optics, 117 bands, k·p interpolation between the k-points): 88 s on 4 vCPUs (AMD EPYC)."]}}